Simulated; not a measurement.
{"formula": "PuFeZn2H8", "space_group": "P-3m1", "property": "magnetic ground state among collinear orders", "method": {"name": "r²SCAN", "program": "dft", "known_error": "On compounds of Ce, Yb and the actinides in our tests, it told rightly whether a magnet has a net moment or is an antiferromagnet in 29 of 41, and gave moments to 30 of 43 that have no magnetic order."}, "notes": ["The moments are spins alone, and a site's is that within a sphere whose radius is about 0.4 of its atom's shortest bond.", "The values with spin–orbit coupling rest on a further run, with no atom moved and the spins started along c. All the others leave it out. A small change in an actinide's spin doesn't show that the coupling matters little.", "The polarisation is averaged over about 0.1 eV.", "A partly filled 5f shell has several states in r²SCAN, and a calculation can end in one that is up to 0.1 eV per atom above the lowest, with another gap and another ranking of the magnetic orders. In our tests, r²SCAN's volumes for metals with moments on plutonium ran from 6% too small to 10% too large.", "The moments on plutonium are the spins alone, without the orbital moment, which opposes the spin and is usually as large or larger. The real moments on plutonium, and their order, may be quite different, and in many such metals they vanish. With five 5f electrons plutonium's real moment is about 1 μB at most, and with six it is zero, so a larger spin here doesn't mean a larger real moment.", "The fillings of the 5f orbitals in these states weren't compared, so some of the difference between them may not be a coupling of the spins.", "r²SCAN can give a metal moments that are too large, or that the real one lacks, and can choose the wrong order."], "caution": "Some of these results are doubtful; see the notes after them.", "values": {"magnetic_order": "ferromagnetic", "kind_of_order_is_decided_in_this_method": true, "net_moment_μB_per_formula_unit": 6.0, "magnetisation_T": 0.71, "site_moments_μB": {"Pu": 4.78, "Fe": 0.31}, "spin_polarisation_at_fermi_level_percent": 100, "whole_band_gap_of_the_insulating_spin_eV": 1.95, "with_spin_orbit": {"sizes_of_spin_moments_μB": {"Pu": 4.57, "Fe": 0.37}, "net_spin_moment_μB_per_formula_unit": 5.83}, "without_it_on_the_same_k_points": {"sizes_of_spin_moments_μB": {"Pu": 4.79, "Fe": 0.33}, "net_spin_moment_μB_per_formula_unit": 6.0}}, "structure": {"cell": {"a": 4.264, "c": 6.235}, "sites": [["Pu", "1a", 0, 0, 0], ["Fe", "1b", 0, 0, 0.5], ["Zn", "2d", "1/3", "2/3", 0.361], ["H", "2d", "1/3", "2/3", 0.0728], ["H", "6i", 0.1619, 0.8381, 0.6601]], "relaxed_in": "r²SCAN", "starting_structure": "a calculated one from the Alexandria database"}, "ground_state": {"method": "r²SCAN", "program": "dft", "energy_above_hull_meV_per_atom": 73}, "notes_on_the_results": {"notes": ["By their coarse meshes of k-points, the list's energies can be several meV off.", "This is the lowest state found from 11 collinear starts. The list's distances and energies, per Pu, are from rougher runs with fewer k-points, on the structure relaxed from parallel spins. With the two compared states relaxed and with the full k-points, the best other state lies 28 meV per Pu higher.", "It is a half-metal, with its gap in the minority spin. DFT can miss strong correlation in the 5f bands of plutonium, so the real states at the Fermi level may be quite different."]}}